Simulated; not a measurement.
{"formula": "Ba2YMnO6", "space_group": "Fm-3m", "property": "band gap", "method": {"name": "HSE06, without phonons or spin–orbit coupling", "program": "dft", "known_error": "In our tests HSE06 and r²SCAN disagreed on which magnets are half-metals, as on Co₂MnSi and Co₂FeSi, and we have no test of one spin's gap against measurement."}, "notes": ["HSE06 exaggerates a metal's splitting of the spins, and can make a half-metal of one that really has no such gap, or no moments.", "The calculation keeps the crystal's symmetry, so it could miss a gap that needs orbitals or charges to order, or atoms to pair.", "The remaining notes are on the crystal's structure and ground state.", "r²SCAN+U can choose the wrong magnetic order, or give one to a crystal that really has none."], "caution": "The crystal's structure or ground state is in some doubt; see the notes after the results.", "structure": {"cell": {"a": 8.267}, "sites": [["Ba", "8c", 0.25, 0.25, 0.25], ["Y", "4a", 0, 0, 0], ["Mn", "4b", 0.5, 0.5, 0.5], ["O", "24e", 0.2693, 0, 0]], "relaxed_in": "r²SCAN+U (U = 1.7 eV on Mn)", "starting_structure": "a calculated one from the Alexandria database"}, "values": {"band_gap_eV": 0.0, "gap_of_one_spin_eV": 4.46, "sizes_of_the_largest_moments_within_atomic_spheres_μB": {"Mn": 2.57, "O": 0.18}}, "ground_state": {"method": "r²SCAN+U", "program": "dft", "energy_above_hull_meV_per_atom": 53, "band_gap_eV": 0.0, "magnetic_order": "ferromagnetic"}, "notes_on_the_results": {"notes": ["It is a half-metal in HSE06: the majority spin has a gap of 4.46 eV, with the Fermi level about 0.7 eV above the gap's lower edge.", "In r²SCAN+U it is a half-metal too.", "The remaining notes are on the crystal's structure and ground state.", "The Mn ions lie on a symmetry axis and, by a rough count from the net moment, may have their d level partly filled. Uniform strains that split it led to no clearly lower state, but no run started from a Jahn–Teller distortion that alternates from ion to ion. So r²SCAN+U could have missed a gap that needs such a distortion, or an order of the orbitals or charges.", "The crystal comes out as a metal with its U, which suits insulators: a U favours moments, and an order of charges or orbitals that would open a gap can be missed."]}, "run_times": {"this_property": ["HSE06 single point with band energies, 2 runs (10 atoms, 5×5×5 k-mesh, bands at 6 k-points, spin-polarised): 30 to 38 s each on 16 vCPUs (AMD EPYC).", "PBEsol+U single point, 6 runs (10 atoms, 16 k-points, spin-polarised): 4 to 5 s each on 4 vCPUs, summing to 29 s.", "PBEsol+U search for the lowest filling of the orbitals (10 atoms, 16 k-points, spin-polarised, light settings): 3 s on 4 vCPUs (Intel Xeon).", "Together these used 20 vCPU-minutes."]}}